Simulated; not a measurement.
{"formula": "Y6PuO12", "space_group": "R-3", "property": "refractive index and optical absorption", "method": {"name": "r²SCAN by independent particles, moved to HSE06's gap, without excitons, local fields, phonons or spin–orbit coupling", "program": "dft", "known_error": "We have no test on magnets, and in our tests on 54 other crystals with direct gaps over 1.2 eV, it missed the refractive index measured below the gap by 3% on average."}, "notes": ["Spin–orbit coupling, which is left out, splits a partly filled f shell, and may change the gap and this spectrum markedly.", "The onsets share the error of HSE06's gap. We have no test on such magnets, and in our tests on four magnetic dioxides of actinides HSE06 missed the measured gap by 0.3 eV on average.", "Coordinates of k are in the reciprocal axes of the conventional cell.", "The remaining notes are on the crystal's structure and ground state.", "A partly filled 5f shell has several states in r²SCAN, and a calculation can end in one that is up to 0.1 eV per atom above the lowest, with another gap and another ranking of the magnetic orders.", "r²SCAN puts the filled 5f levels of plutonium too high and the empty ones too low, so the real gap may be much wider than r²SCAN's, as it was by 1.5 to 2 eV in our tests of three dioxides.", "r²SCAN can choose the wrong magnetic order, or give one to a crystal that really has none."], "caution": "Some of these results are doubtful; see the notes after them.", "structure": {"cell": {"a": 9.903, "c": 9.386}, "sites": [["Y", "18f", 0.0389, 0.252, 0.6419], ["Pu", "3a", 0, 0, 0], ["O", "18f", 0.0308, 0.2216, 0.3988], ["O", "18f", 0.0385, 0.1957, 0.8875]], "relaxed_in": "r²SCAN", "starting_structure": "a calculated one from the Alexandria database"}, "values": {"refractive_index_at_long_wavelengths": 2.0, "electronic_permittivity": 3.99, "refractive_index_at_589_nm": 2.05, "refractive_index_at_589_nm_by_polarisation": {"across c": 2.07, "along c": 2.01}, "birefringence_at_long_wavelengths": 0.059, "birefringence_at_589_nm": 0.066, "abbe_number": 26, "onset_of_direct_absorption_at_1_per_μm_eV": 3.57, "onset_above_band_gap_eV": 0.79, "onset_of_direct_absorption_at_10_per_μm_eV": 4.25, "direct_absorption_at_589_nm_per_μm": 0, "efficiency_of_an_ideal_solar_cell_0.5_μm_thick_by_direct_absorption_percent": 1.8}, "ground_state": {"method": "r²SCAN", "program": "dft", "energy_above_hull_meV_per_atom": 0, "magnetic_order": "ferromagnetic", "kind_of_order_is_decided_in_this_method": false}, "notes_on_the_results": {"notes": ["Every transition is moved up by 1.78 eV, which makes the least direct gap 2.78 eV, as in HSE06. That is also its band gap.", "The transition across r²SCAN's least direct gap, at the zone-boundary point k = (0.5, 0, 0.5), is forbidden or nearly so: its Kane energy 2|p|²/m is under 0.01 eV. No transition at that point up to 3.0 eV higher has a mean Kane energy of 1 eV.", "Direct absorption that is under 1 per μm, but can still matter in a thick piece, begins at the least direct gap of 2.78 eV.", "Some polarisation reaches 1 per μm at 2.85 eV, but from 2.92 to 3.55 eV none does, and only at 3.58 eV do they all. By axis, it is first reached at 3.56 eV across c and 3.58 eV along c. In between, the strongest absorption falls back to 0.00 per μm, at 3.13 eV.", "Up to 10 eV, the mean ε₂, smoothed by 0.1 eV, has a peak of 4.2 at 9.0 eV.", "Sunlight (AM1.5G) offers 3.3 mA/cm² above the band gap of 2.78 eV, of which a film 500 nm thick on a mirror, with no reflection at its front, absorbs 0.8. With only the radiative loss of a perfect absorber with that gap, a film's efficiency would be 1.8%. That is as uncertain as the absorption near the edge.", "The shift exceeds the gap that it corrects, so the strength of the absorption near the edge is uncertain. Where that absorption is strong, the index is uncertain too, even at long wavelengths. In a magnet one shift for all transitions is crude, and those within an ion's own shell, which colour many such crystals, are missing. Its magnetic order, with its orbitals, has less symmetry than the given structure, and so adds to any difference between polarisations. Domains, or warmth, would average that part out. With Pu, spin–orbit coupling could lower the edge by anything from almost nothing to about 1.2 eV, and no value from this spectrum is corrected for that. If p, d or f levels of Pu form a band edge, spin–orbit coupling mixes them, which can brighten a weak or forbidden transition, though not one that parity forbids, and can shrink the spread between polarisations. r²SCAN misplaces the f levels of Pu, so the transitions from or to them are unreliable.", "The order of its spins splits polarisations that the given structure makes alike, so the spread of the onsets is unsure, and the birefringence may owe something to that order.", "A weaker band lies below the main absorption, and the onset at 1 per μm may be either's.", "The remaining notes are on the crystal's structure and ground state.", "The ground state's moments on plutonium are the spins alone, without the orbital moments that spin–orbit coupling brings. The real moments on plutonium, and their order, may be quite different, or they may vanish.", "The magnetic order is undecided, since the lowest states are too close to rank with confidence.", "A distortion to a lower symmetry strains the crystal by up to 0.4% and shifts atoms by up to 0.03 Å, which is averaged out in the structure that is given."]}, "run_times": {"this_property": ["HSE06 single point with band energies, 2 runs (19 atoms, 36 k-points, bands at 8 k-points, spin-polarised): 9.7 to 19 min each on 16 vCPUs.", "PBEsol+U single point, 2 runs (19 atoms, 18 k-points, spin-polarised): 33 to 46 s each on 4 vCPUs (Intel Xeon).", "PBEsol+U search for the lowest filling of the orbitals (19 atoms, 18 k-points, spin-polarised, light settings): 3.6 min on 4 vCPUs (Intel Xeon).", "r²SCAN single point with independent-particle optics, 2 runs (19 atoms, 168 k-points, spin-polarised): 2.1 min (1 k-point for the optics, 67 empty bands) and 11 min (100 empty bands, k·p interpolation between the k-points) on 16 vCPUs (Intel Xeon).", "Together these used 12 vCPU-hours."]}}